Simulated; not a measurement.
{"formula": "CaSc2Cu9", "space_group": "R-3m", "property": "optical response and colour of a metal", "method": {"name": "r²SCAN", "program": "dft", "known_error": "In our tests on 21 metals, its reflectance near 633 nm missed the measured one by 4 percentage points in the median, but by 19 to 28 in copper, TiN and AuAl₂, and in an earlier test by 38 in VN."}, "notes": ["The spectrum is that of independent particles, without local fields or spin–orbit coupling. The free electrons' damping isn't calculated, but taken as 0.1 eV. The transitions between bands are smeared by 0.1 eV, and their lifetimes, which would smooth peaks and dips, are left out.", "A reflectance is a flat surface's at normal incidence, and the colour is that of its mirror reflection in daylight. They and ε are means over polarisations. The film is free-standing and has that mean ε, and the sunlight is AM1.5G. The sphere is far smaller than the wavelength, and a value for a range is a mean over photon energy.", "r²SCAN puts the filled d bands of Cu too high, so any transitions from them begin too low, in a true metal by some tenths of an eV.", "The lowest plasmon is taken as the first energy at which ε₁ rises through zero with an ε₂ under 2, or under 5 if that zero is sharp. The strongest peak of energy loss can lie far higher. Over 8 eV ε₁ often grazes zero, so the plasmon can be many eV wide, and another zero could have counted. Its energy hasn't been tested against measurement."], "values": {"unscreened_plasma_energy_of_free_electrons_eV": 4.39, "least_unscreened_plasma_energy_over_polarisations_eV": 4.28, "polarisation_of_plasmon_and_onset": "none, as they are those of the mean ε", "lowest_plasmon_eV": 9.64, "interband_onset_eV": null, "reflectance_percent": {"450 nm": 51, "550 nm": 63, "633 nm": 68, "650 nm": 69}, "permittivity_at_633_nm": {"ε1": -11, "ε2": 12}, "interband_ε2": {"0.5 eV": 133, "0.75 eV": 61, "1 eV": 39, "1.25 eV": 24, "1.5 eV": 18, "2 eV": 12, "3 eV": 8.3, "5 eV": 5.3}, "plasmonic_quality_−ε1/ε2_at_633_nm": 0.89, "colour_CIELAB": {"L*": 83, "a*": 1, "b*": 11, "C*": 11}, "sunlight_absorbed_by_an_opaque_piece_percent": 30, "daylight_through_a_10_nm_film_percent": 36, "width_of_hyperbolic_range_eV": 0.0, "absorption_of_a_small_sphere_in_water_um2_per_um3": {"400 to 700 nm": 26, "700 to 1350 nm": 3.7}, "mean_interband_ε2_from_800_to_2500_nm": 48}, "structure": {"cell": {"a": 5.021, "c": 24.202}, "sites": [["Ca", "3a", 0, 0, 0], ["Sc", "6c", 0, 0, 0.1439], ["Cu", "3b", 0, 0, 0.5], ["Cu", "6c", 0, 0, 0.3328], ["Cu", "18h", 0.1657, 0.8343, 0.2488]], "relaxed_in": "r²SCAN", "starting_structure": "a calculated one from the Alexandria database"}, "ground_state": {"method": "r²SCAN", "program": "dft", "energy_above_hull_meV_per_atom": 22, "magnetic_order": "none"}, "notes_on_the_results": {"notes": ["The free electrons' plasma energy is 4.39 eV (4.3 across c and 4.6 along c). With the transitions between bands, the lowest plasmon lies at 9.64 eV, where the mean ε₁ rises through zero and ε₂, with the free electrons' part, is 1.7.", "The mean ε₂ of the transitions between bands is already over 1 at 0.3 eV, the lowest energy that is looked at, so no onset is given. A clear window, in which it stays under 1 just above the plasmon, is looked for only where the plasmon lies under 5 eV.", "The absorption of a small sphere of it in water has no strong, clear peak between 0.5 and 5 eV, but rises to 91 μm² per μm³ by 5 eV. The sphere's plasmon needs ε₁ near −3.5 and a small ε₂."]}, "run_times": {"this_property": ["r²SCAN single point with independent-particle optics (12 atoms, 392 k-points, 173 bands, k·p interpolation between the k-points): 2.1 min on 4 vCPUs (AMD EPYC)."]}}